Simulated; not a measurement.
{"series": "decomposition of an adsorbed fragment, as the crystal changes (reaction: GeCl₃* → GeCl₂* + Cl*; face: (001)-2×1; cover of the other sites: none; other atom's group: Cl; strain: that of growth on Si; at the two atoms of one dimer (Si–GeCl₃ and Si–Cl))", "what_changes": "the crystal", "about": "These values are gathered from the members' own records, and the series may have further members that aren't given here. A pair of members is compared in the methods that have both. The methods disagree on it if two put it in opposite orders, each by more than any stated margin, and it's otherwise too close to tell if one is within that margin. Signs are counted likewise. A percentage is null where the mean size is within the margin. Agreement between methods doesn't show that they're right.", "quantities": [{"quantity": "the barrier from the lowest earlier minimum on the surface to the saddle, in eV", "methods_and_checks": ["Plane-wave PAW DFT on slabs in the DFT code, with no zero-point terms. A learned potential proposed the structures, r²SCAN+rVV10 converged them, and any other method is a single point on those. This sort of step missed our check against measurements. Against a barrier that we estimated from the measured lifetime of SiH₃ on Si(001) and an assumed prefactor, with zero-point terms added and the lowest of our mechanisms, r²SCAN+rVV10 was 0.34 eV too low (36% of its size). On the same structures the error was 0.34 eV (37%) in HSE06-D3(BJ), 0.53 eV (56%) in rev-vdW-DF2, 0.40 eV (43%) in RPBE. RPBE has no dispersion term, so can put a state that dispersion binds, as it does a large adsorbed molecule, far too high. The methods' agreement is therefore also counted without it."], "members": [{"member": "Si", "note": "Its own record lists a doubt. ", "r²SCAN+rVV10": 0.35, "HSE06-D3(BJ)": 0.35, "rev-vdW-DF2": 0.27, "RPBE": 0.23}, {"member": "Si₀.₅Ge₀.₅", "note": "Its own record lists a doubt.", "r²SCAN+rVV10": 0.42, "HSE06-D3(BJ)": 0.42, "rev-vdW-DF2": 0.36, "RPBE": 0.3}], "agreement": {"margin": 0.03, "all methods but RPBE": {"on_each_member's_sign": {"agree": 2, "disagree": 0}, "on_each_pair's_order": {"agree": 1, "disagree": 0}}, "all methods": {"on_each_member's_sign": {"agree": 2, "disagree": 0}, "on_each_pair's_order": {"agree": 1, "disagree": 0}}, "HSE06-D3(BJ) against r²SCAN+rVV10": {"on_each_member's_sign": {"agree": 2, "disagree": 0}, "on_each_pair's_order": {"agree": 1, "disagree": 0}, "mean_difference": 0.0, "mean_absolute_difference_as_percent_of_the_mean_size": 0.0, "mean_absolute_difference_in_changes_between_members_as_percent_of_their_mean_size": 0.0}, "rev-vdW-DF2 against r²SCAN+rVV10": {"on_each_member's_sign": {"agree": 2, "disagree": 0}, "on_each_pair's_order": {"agree": 1, "disagree": 0}, "mean_difference": -0.07, "mean_absolute_difference_as_percent_of_the_mean_size": 18.2, "mean_absolute_difference_in_changes_between_members_as_percent_of_their_mean_size": 28.6}, "RPBE against r²SCAN+rVV10": {"on_each_member's_sign": {"agree": 2, "disagree": 0}, "on_each_pair's_order": {"agree": 1, "disagree": 0}, "mean_difference": -0.12, "mean_absolute_difference_as_percent_of_the_mean_size": 31.2, "mean_absolute_difference_in_changes_between_members_as_percent_of_their_mean_size": 0.0}}}, {"quantity": "the largest rise on the whole way from the reactants to the products, any desorption included, in eV", "methods_and_checks": ["Plane-wave PAW DFT on slabs in the DFT code, with no zero-point terms. A learned potential proposed the structures, r²SCAN+rVV10 converged them, and any other method is a single point on those. This sort of step missed our check against measurements. Against a barrier that we estimated from the measured lifetime of SiH₃ on Si(001) and an assumed prefactor, with zero-point terms added and the lowest of our mechanisms, r²SCAN+rVV10 was 0.34 eV too low (36% of its size). On the same structures the error was 0.34 eV (37%) in HSE06-D3(BJ), 0.53 eV (56%) in rev-vdW-DF2, 0.40 eV (43%) in RPBE. RPBE has no dispersion term, so can put a state that dispersion binds, as it does a large adsorbed molecule, far too high. The methods' agreement is therefore also counted without it."], "members": [{"member": "Si", "note": "Its own record lists a doubt. ", "r²SCAN+rVV10": 0.35, "HSE06-D3(BJ)": 0.35, "rev-vdW-DF2": 0.27, "RPBE": 0.23}, {"member": "Si₀.₅Ge₀.₅", "note": "Its own record lists a doubt.", "r²SCAN+rVV10": 0.42, "HSE06-D3(BJ)": 0.42, "rev-vdW-DF2": 0.36, "RPBE": 0.3}], "agreement": {"margin": 0.03, "all methods but RPBE": {"on_each_member's_sign": {"agree": 2, "disagree": 0}, "on_each_pair's_order": {"agree": 1, "disagree": 0}}, "all methods": {"on_each_member's_sign": {"agree": 2, "disagree": 0}, "on_each_pair's_order": {"agree": 1, "disagree": 0}}, "HSE06-D3(BJ) against r²SCAN+rVV10": {"on_each_member's_sign": {"agree": 2, "disagree": 0}, "on_each_pair's_order": {"agree": 1, "disagree": 0}, "mean_difference": 0.0, "mean_absolute_difference_as_percent_of_the_mean_size": 0.0, "mean_absolute_difference_in_changes_between_members_as_percent_of_their_mean_size": 0.0}, "rev-vdW-DF2 against r²SCAN+rVV10": {"on_each_member's_sign": {"agree": 2, "disagree": 0}, "on_each_pair's_order": {"agree": 1, "disagree": 0}, "mean_difference": -0.07, "mean_absolute_difference_as_percent_of_the_mean_size": 18.2, "mean_absolute_difference_in_changes_between_members_as_percent_of_their_mean_size": 28.6}, "RPBE against r²SCAN+rVV10": {"on_each_member's_sign": {"agree": 2, "disagree": 0}, "on_each_pair's_order": {"agree": 1, "disagree": 0}, "mean_difference": -0.12, "mean_absolute_difference_as_percent_of_the_mean_size": 31.2, "mean_absolute_difference_in_changes_between_members_as_percent_of_their_mean_size": 0.0}}}, {"quantity": "the reaction energy, in eV", "methods_and_checks": ["Plane-wave PAW DFT on slabs in the DFT code, with no zero-point terms. A learned potential proposed the structures, r²SCAN+rVV10 converged them, and any other method is a single point on those. This sort of step missed our check against measurements. Against a barrier that we estimated from the measured lifetime of SiH₃ on Si(001) and an assumed prefactor, with zero-point terms added and the lowest of our mechanisms, r²SCAN+rVV10 was 0.34 eV too low (36% of its size). On the same structures the error was 0.34 eV (37%) in HSE06-D3(BJ), 0.53 eV (56%) in rev-vdW-DF2, 0.40 eV (43%) in RPBE. RPBE has no dispersion term, so can put a state that dispersion binds, as it does a large adsorbed molecule, far too high. The methods' agreement is therefore also counted without it."], "members": [{"member": "Si", "note": "Its own record lists a doubt.", "r²SCAN+rVV10": -1.23, "HSE06-D3(BJ)": -1.17, "rev-vdW-DF2": -1.15, "RPBE": -1.06}, {"member": "Si₀.₅Ge₀.₅", "note": "Its own record lists a doubt.", "r²SCAN+rVV10": -0.75, "HSE06-D3(BJ)": -0.7, "rev-vdW-DF2": -0.59, "RPBE": -0.68}], "agreement": {"margin": 0.03, "all methods but RPBE": {"on_each_member's_sign": {"agree": 2, "disagree": 0}, "on_each_pair's_order": {"agree": 1, "disagree": 0}}, "all methods": {"on_each_member's_sign": {"agree": 2, "disagree": 0}, "on_each_pair's_order": {"agree": 1, "disagree": 0}}, "HSE06-D3(BJ) against r²SCAN+rVV10": {"on_each_member's_sign": {"agree": 2, "disagree": 0}, "on_each_pair's_order": {"agree": 1, "disagree": 0}, "mean_difference": 0.055, "mean_absolute_difference_as_percent_of_the_mean_size": 5.6, "mean_absolute_difference_in_changes_between_members_as_percent_of_their_mean_size": 2.1}, "rev-vdW-DF2 against r²SCAN+rVV10": {"on_each_member's_sign": {"agree": 2, "disagree": 0}, "on_each_pair's_order": {"agree": 1, "disagree": 0}, "mean_difference": 0.12, "mean_absolute_difference_as_percent_of_the_mean_size": 12.1, "mean_absolute_difference_in_changes_between_members_as_percent_of_their_mean_size": 16.7}, "RPBE against r²SCAN+rVV10": {"on_each_member's_sign": {"agree": 2, "disagree": 0}, "on_each_pair's_order": {"agree": 1, "disagree": 0}, "mean_difference": 0.12, "mean_absolute_difference_as_percent_of_the_mean_size": 12.1, "mean_absolute_difference_in_changes_between_members_as_percent_of_their_mean_size": 20.8}}}]}